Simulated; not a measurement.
{"formula": "Ru2ZnSn", "space_group": "Fm-3m", "property": "orbital make-up of the electronic states", "method": {"name": "r²SCAN, with Löwdin's projections of the states", "program": "our DFT code", "known_error": "In our tests on 61 crystals, our DFT code and VASP agreed within 0.05 eV on a centre and 1 point on a share nine times in ten, but another choice of orbitals often changes a share by 10 to 60% of itself, and typically moves a centre by 0.1 eV, or by 0.3 for an early metal's d and 0.7 for a metal's p."}, "notes": ["Our DFT code projects the states on free atoms' orbitals, made orthogonal by Löwdin's method, and our own script averages over energy, so counts and shares are approximate.", "A shell's centre is the mean energy of the middle 80% of its filled states, over all its element's atoms, and its marks are the means around their 10% and 90% points. Its count includes its share of the bonds, so a formally empty shell has one too.", "In our tests against measurement (in arXiv:1505.05245 and arXiv:2007.11150), r²SCAN put the d states of Zn and Cd 1.6 to 3.2 eV too high.", "Energies are from the Fermi level, and states are counted down to −12 eV, or −17 for Zn 3d, Sn 5s and Sn 5p. A shell may have gaps between its marks, so its centre is a mean and needn't be a level. Weight in a distant band can pull a mark far out, and the centre too.", "Densities of states are of both spins, and are converged to about 5%, except beside narrow peaks and in dips. Those at the Fermi level are averaged over about 0.1 eV, so beside a steep edge they take in its tail.", "The rest of the states lies in shells that aren't named, such as most elements' outer s, or in no orbital, as between the atoms. Most metals' empty p shells aren't projected on, so their neighbours' counts and shares take in part of that weight.", "These states are calculated without spin–orbit coupling, which would split Sn 5p."], "caution": "The crystal's structure or ground state is in some doubt; see the notes after the results.", "structure": {"cell": {"a": 6.202}, "sites": [["Ru", "8c", 0.25, 0.25, 0.25], ["Zn", "4a", 0, 0, 0], ["Sn", "4b", 0.5, 0.5, 0.5]], "relaxed_in": "r²SCAN", "starting_structure": "a calculated one from the Alexandria database"}, "values": {"filled_shells": {"Ru 4d": {"electrons_per_atom": 7.7, "centre_eV": -1.87, "lower_mark_eV": -4.7, "upper_mark_eV": -0.3}, "Zn 3d": {"electrons_per_atom": 10.0, "centre_eV": -7.02, "lower_mark_eV": -7.2, "upper_mark_eV": -6.4}, "Sn 5s": {"electrons_per_atom": 1.3, "centre_eV": -8.38, "lower_mark_eV": -9.7, "upper_mark_eV": -4.6}, "Sn 5p": {"electrons_per_atom": 2.7, "centre_eV": -3.98, "lower_mark_eV": -6.6, "upper_mark_eV": -1.7}}, "states_at_the_fermi_level_per_eV_per_atom": 0.86, "mean_states_per_eV_per_atom_in_ranges_from_the_fermi_level": {"−1.5 to 0 eV": 1.27, "−0.3 to 0 eV": 1.2, "0 to 0.3 eV": 0.64, "0 to 1.5 eV": 0.31}, "shares_at_the_fermi_level_percent": {"Ru 4d": 88, "Sn 5p": 5, "Zn 3d": 1, "Sn 5s": 1, "the rest": 6}, "states_at_the_fermi_level_per_eV_per_atom_of_its_element": {"Ru 4d": 1.5, "Zn 3d": 0.041, "Sn 5s": 0.023, "Sn 5p": 0.16}}, "ground_state": {"method": "r²SCAN", "program": "our DFT code", "energy_above_hull_meV_per_atom": 74, "magnetic_order": "ferromagnetic", "kind_of_order_is_decided_in_this_method": false}, "repeats": [{"of": "the analysis of the shells", "report": ["Our own script projected VASP's r²SCAN states of our DFT code's structure on free atoms' orbitals, made orthogonal by Löwdin's method, so counts and shares are approximate.", "Filled states per atom, of the shells that this analysis covers, with their centre, and in brackets their mean energies around the 10% and the 90% mark: Ru 4d, 7.7 electrons at −1.87 eV (−4.69 to −0.34); Zn 3d, 10.0 electrons at −7.03 eV (−7.18 to −6.43); Sn 5s, 1.2 electrons at −8.38 eV (−9.73 to −4.55); Sn 5p, 2.8 electrons at −3.98 eV (−6.61 to −1.73).", "Energies are from the Fermi level, and states are counted down to −12 eV, or −17 for Zn 3d, Sn 5s and Sn 5p. A shell may have gaps between its marks, and a little weight in a distant band can pull either one far out."]}, {"of": "the analysis of the Fermi level", "report": ["Our own script projected VASP's r²SCAN states of our DFT code's structure on free atoms' orbitals, made orthogonal by Löwdin's method, so counts and shares are approximate.", "States at the Fermi level, per eV and per atom of each element: Ru 4d 1.458, Zn 3d 0.037, Sn 5s 0.022 and Sn 5p 0.156. So the states there are 87% Ru 4d, 1% Zn 3d, 1% Sn 5s, 5% Sn 5p and 6% in other orbitals.", "All the states, of both spins, per eV and atom: 0.834 at the Fermi level. Below it they average 1.193 over 0.3 eV and 1.271 over 1.5 eV, and above it 0.639 and 0.306.", "Within 1.5 eV of the Fermi level, and averaged over about 0.1 eV, that density is highest (1.61) at −0.40 eV, and stays above half of that from −1.93 to +0.03 eV, which reaches beyond those 1.5 eV. It is lowest (0.18) at +1.10 eV."]}], "notes_on_the_results": {"notes": ["Within 1.5 eV of the Fermi level the density of states, per eV and atom and averaged over about 0.1 eV, is highest (1.61) at −0.40 eV. It stays above half of that from −1.93 to +0.03 eV, which reaches beyond those 1.5 eV. Within 1.5 eV of the Fermi level it is lowest (0.18) at +1.10 eV.", "The remaining notes are on the crystal's structure and ground state.", "The magnetic order is undecided, since the lowest states are too close to rank with confidence. DFT often gives a metal weak moments that the real one lacks, so this one's may not be real."]}, "run_times": {"this_property": ["Our DFT code, r²SCAN single point with density of states (4 atoms, 10×10×10 k-mesh, 18×18×18 k-mesh for the density of states, spin-polarised): 52 s on 4 vCPUs (Intel Xeon)."]}}